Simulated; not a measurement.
{"formula": "ThOSe", "space_group": "P4/nmm", "property": "relaxed structure and ground state", "method": {"name": "vdW-DF2", "program": "VASP 6.6.1", "in_general": "The crystal is relaxed with density functional theory in VASP, a plane-wave PAW code, using vdW-DF2, a nonlocal van der Waals functional, with spin. DFT starts from a learned potential's guess (PET-MAD or PET-OMat) where that lies near the starting structure, and from the starting structure too where the guess goes far. A few collinear magnetic orders are tried wherever a moment survives, and the relaxation keeps the starting symmetry unless such an order lowers it. All this is at 0 K, for perfectly ordered crystals, without zero-point energy, spin–orbit coupling or a Hubbard U. VASP gives the energies, forces and stresses, and our own optimiser moves the atoms and the cell, with the stress corrected for the finite cutoff."}, "notes": ["Thorium has no stable isotope, so this crystal is radioactive."], "structure": {"origin_choice": 2, "cell": {"a": 4.131, "c": 7.328}, "sites": [["Th", "2c", 0.25, 0.25, 0.1859], ["O", "2a", 0.75, 0.25, 0], ["Se", "2c", 0.25, 0.25, 0.6387]], "relaxed_in": "vdW-DF2", "starting_structure": "a measured one from the Crystallography Open Database", "before_relaxation": {"space_group": "P4/nmm", "origin_choice": 2, "cell": {"a": 4.018, "c": 7.02}, "sites": [["Th", "2c", 0.25, 0.25, 0.1896], ["O", "2a", 0.75, 0.25, 0], ["Se", "2c", 0.25, 0.25, 0.6367]]}}, "values": {"volume_Å3_per_atom": 20.84, "density_g_per_cm3": 8.68, "formation_energy_eV_per_atom": -3.129, "band_gap_eV": 1.17, "least_direct_gap_eV": 1.17, "magnetic_order": "none"}, "measured": ["Measured at 100 K: a = 4.018 Å and c = 7.020 Å (Koscielski et al., Inorganic Chemistry, 2012; COD 4329800). The relaxed volume is 10.3% larger. In the measured cell, the relaxed fractional coordinates put every atom within 0.03 Å of its measured place."], "notes_on_the_results": {"notes": ["Relaxed ThOSe: space group P4/nmm, 6 atoms in the primitive cell, 20.84 Å³ per atom, 8.68 g/cm³", "Neighbours: Th has 4 O at 2.47 Å and 5 Se (4 at 3.19 and 1 at 3.32 Å) [1 more Se at 4.01 Å]. O has 4 Th at 2.47 Å. Se has 5 Th (4 at 3.19 and 1 at 3.32 Å). The shortest Th–Th distance is 3.99 Å.", "Formation energy: −3.129 eV per atom, from fcc Th (space group Fm-3m), O₂ molecules and trigonal Se (space group P3_121).", "Magnetism: no moments survive from a start with parallel spins.", "Band gap (vdW-DF2): 1.17 eV, direct, at Γ."]}, "run_times": {"this_calculation": ["VASP, vdW-DF2 single point, 2 runs (6 atoms): 35 s (150 k-points) and 42 s (75 k-points, spin-polarised, light settings) on 16 vCPUs.", "The learned potential PET-OMat, finite-difference Hessian to precondition DFT's relaxation (6 atoms): 12 s on 4 vCPUs (AMD EPYC).", "VASP, vdW-DF2 relaxation (6 atoms, 75 k-points, 4 steps): 1.8 min on 16 vCPUs (Intel Xeon).", "VASP, vdW-DF2 single point with band energies (6 atoms, 64 k-points, bands at 69 k-points): 44 s on 16 vCPUs (Intel Xeon).", "Together these used 62 vCPU-minutes."]}}